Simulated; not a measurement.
{"formula": "CdSe", "space_group": "F-43m", "property": "the elastic constants, and the bulk, shear and Young's moduli", "method": {"name": "small strains, starting from the crystal as relaxed in RPBE", "program": "our DFT code", "run_in": "RPBE", "as_run": ["Our DFT code strained the relaxed crystal, in RPBE."], "in_general": "The cell is strained slightly along each independent direction, its atoms are relaxed, and the elastic constants are read from the stresses, in the ground state's own method and magnetic order. The moduli are Hill's means for a dense polycrystal at 0 K. They say how a perfect crystal gives at first, and nothing of when it yields or breaks. Our DFT code, VASP or ABINIT gives the forces and stresses, and our own scripts fit the constants to them. Outside our DFT code they also relax the atoms, and they correct VASP's stress for its cutoff."}, "notes": ["Our DFT code strained the relaxed crystal, in RPBE."], "structure": {"cell": {"a": 6.285}, "sites": [["Cd", "4a", 0, 0, 0], ["Se", "4c", 0.25, 0.25, 0.25]], "relaxed_in": "RPBE", "starting_structure": "a calculated one from the Materials Project"}, "values": {"bulk_modulus_in_GPa": 39, "shear_modulus_in_GPa": 15, "Young's_modulus_in_GPa": 40}, "notes_on_the_results": {"notes": ["Elastic constants in GPa (atoms relaxed under strains of about 1%): C₁₁ = 50.8, C₁₂ = 33.1, C₄₄ = 21.0.", "A polycrystal, by Hill's mean: bulk modulus 39.0 GPa, shear modulus 14.9 GPa, Young's modulus 39.6 GPa, Poisson's ratio 0.33."]}, "run_times": {"this_calculation": ["Our DFT code, RPBE relaxation in a fixed cell for the elastic constants, 2 runs (2 atoms, 1,024 k-points, 3 steps): 9 to 10 s each on 4 vCPUs (AMD EPYC)."]}}